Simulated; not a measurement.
{"formula": "Ru2FeAl", "space_group": "Fm-3m", "property": "surface energy and work function", "of": {"face": "(1 1 1)", "terminations": ["Al, with Ru at 0.86 Å beneath it as cut", "Ru, with Fe at 0.86 Å beneath it as cut"]}, "method": {"name": "r²SCAN on a slab", "program": "dft", "known_error": "In our r²SCAN tests on four faces of Fe and Ni, work functions were 0.25 to 1.0 eV too low, and Fe's mean surface energy matched measurement; other magnets' are untested."}, "notes": ["The slab was started in the crystal's magnetic order, and no other was tried at the face.", "The surface stress is rough: in our test on one face of a metal, it went from 0.8 to 1.9 N/m with the mesh and the thickness.", "The moments are sizes, for each element's outermost atoms, however deep those lie. Each is within a sphere whose radius is about 0.4 of its atom's shortest bond, so a change in that bond at the face changes the value by that alone.", "The cut breaks 26.2 Ru–Al (2.57 to 2.58 Å), 19.7 Fe–Al (2.97 Å), 19.7 Ru–Ru (2.97 Å) and 13.1 Ru–Fe (2.57 Å) bonds per nm², for the two new faces together.", "The slab's two sides differ, so its energy and stress are their means, and any pair of numbers is in the order of the terminations.", "The slab is bare and stoichiometric. A learned potential (PET-OMat) chose its cut and starting positions, from which r²SCAN relaxed it, with its middle held. A reconstruction may have been missed, and no other thickness was tried.", "The remaining notes are on the crystal's structure and ground state.", "r²SCAN can give a metal moments that are too large, or that the real one lacks, and can choose the wrong order."], "values": {"mean_surface_energy_J_per_m2": 3.11, "work_function_eV": [4.55, 4.1], "mean_tensile_surface_stress_averaged_over_directions_N_per_m": 1.7, "outer_atoms_move_out_from_slab_middle_A": [{"Al": -0.15}, {"Ru": -0.12}], "moment_within_spheres_of_topmost_atoms_μB": [{"Fe": 3.05}, {"Fe": 3.16}], "their_moment_within_spheres_in_the_crystal_μB": [{"Fe": 3.11}, {"Fe": 3.11}]}, "structure": {"cell": {"a": 5.939}, "sites": [["Ru", "8c", 0.25, 0.25, 0.25], ["Fe", "4a", 0, 0, 0], ["Al", "4b", 0.5, 0.5, 0.5]], "relaxed_in": "r²SCAN", "starting_structure": "a calculated one from the Alexandria database", "slab": {"atoms": 16, "thickness_A": 13.7, "surface_cell": {"a": 4.2, "b": 4.2, "gamma": 120.0}}}, "ground_state": {"method": "r²SCAN", "program": "dft", "energy_above_hull_meV_per_atom": 0, "magnetic_order": "antiferromagnetic"}, "notes_on_the_results": {"notes": ["Another cut of this face gives 3.0 J/m², as the mean of its two sides.", "Another cut of this face gives 3.07 J/m²."]}, "run_times": {"this_property": ["The learned potential PET-OMat, first guess at the structure, which DFT may not use (8 atoms): 11 s on 4 vCPUs (Intel Xeon).", "The learned potential PET-OMat, screening and relaxations of candidate slabs, 3 runs (at most 96 atoms): from 26 s (1 face) to 82 s (7 faces) on 16 vCPUs, summing to 2.2 min.", "r²SCAN relaxation in a fixed cell, 5 runs (spin-polarised, cell with vacuum): from 20 s (16 atoms, 81 k-points, 5 steps) to 2.4 min (32 atoms, 45 k-points, 5 steps) on 16 vCPUs (AMD EPYC), summing to 7.1 min.", "r²SCAN single point, 9 runs (spin-polarised): from 17 s (8 atoms, 1,690 k-points) to 2.4 min (32 atoms, 104 k-points, cell with vacuum) on 16 vCPUs, summing to 10 min.", "Together these used 5.2 vCPU-hours.", "These runs were for 5 cuts of its faces together."]}}